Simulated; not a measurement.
{"formula": "SrPd6Ag6", "space_group": "Immm", "property": "plasma frequency and Fermi velocity", "method": {"name": "r²SCAN", "program": "The DFT code and BoltzTraP2 26.3.1", "known_error": "In our tests on 28 metals, its plasma frequencies missed the measured ones by 13% in the median and were mostly too high, most of all in the magnets Fe and FeSn, at 1.7 and 2.6 times the measured."}, "notes": ["BoltzTraP2 interpolated the bands from 7480 irreducible k-points. The sums over the Fermi surface are at 300 K, without spin–orbit coupling. The plasma frequency is Drude's, unscreened. All electrons are taken to have one mean free path λ, which isn't calculated. Correlations that make electrons heavier are left out."], "values": {"plasma_frequency_eV": 4.54, "rms_fermi_velocity_1e5_m_per_s": 6.53, "resistivity_times_mean_free_path_1e-16_ohm_m2": 16.3, "lowest_plasma_frequency_eV": 4.25, "highest_plasma_frequency_eV": 4.78, "resistivity_times_mean_free_path_along_best_axis_1e-16_ohm_m2": 14.4, "resistivity_times_mean_free_path_along_worst_axis_1e-16_ohm_m2": 20.4}, "structure": {"cell": {"a": 5.347, "b": 9.297, "c": 9.321}, "sites": [["Sr", "2a", 0, 0, 0], ["Pd", "4j", 0.5, 0, 0.2256], ["Pd", "8k", 0.25, 0.25, 0.25], ["Ag", "4g", 0, 0.353, 0], ["Ag", "4h", 0, 0.2869, 0.5], ["Ag", "4i", 0, 0, 0.3496]], "relaxed_in": "r²SCAN", "starting_structure": "a calculated one from the Alexandria database"}, "ground_state": {"method": "r²SCAN", "program": "dft", "energy_above_hull_meV_per_atom": 13, "magnetic_order": "none"}, "notes_on_the_results": {"notes": ["The plasma frequency is 4.78 eV along a, 4.58 along b and 4.25 along c, with a root mean square of 4.54. On their own k-mesh, these sums have 0.33 states per eV and atom at the Fermi level.", "The resistivity times λ is 14.4 × 10⁻¹⁶ Ω m² along a, 15.3 along b and 20.4 along c, with a harmonic mean of 16.3."]}, "run_times": {"this_property": ["r²SCAN single point with band energies, 24 runs (13 atoms, 180 k-points): from 15 s (bands at 59 k-points) to 81 s (bands at 320 k-points) on 16 vCPUs, summing to 15 min.", "BoltzTraP2, band interpolation and Boltzmann transport, 5 runs (13 atoms, 6 bands): from 9 s (145 irreducible k-points) to 70 s (2,702 irreducible k-points) on 4 vCPUs (Intel Xeon), summing to 2.0 min.", "BoltzTraP2, band interpolation and Boltzmann transport (13 atoms, 6 bands, 7,480 irreducible k-points): 2.9 min on 32 vCPUs (Intel Xeon).", "Together these used 5.7 vCPU-hours."]}}